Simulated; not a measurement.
{"formula": "Mg2Sn2As3P", "space_group": "C2", "property": "doping limits", "method": {"name": "r²SCAN+rVV10 supercells of the charged native defects, at one k-point, corrected for their size, and set against HSE06's band edges", "program": "VASP 6.6.1, with our DFT code for the band edges and the permittivity, and pydefect 0.10.1 for the correction", "known_error": "Where two crystals' limits differed by 0.75 eV or more, the one with the lower value had reached the higher measured carrier density in 26 of 26 p-type pairs, mostly against three oxides, and 36 of 47 n-type ones, and in wide gaps the limits can be too hopeful by 0.7 eV or more."}, "notes": ["The limits are from vacancies of Mg, Sn, As and P; interstitial Mg, Sn, As and P; the antisites P on Mg, P on Sn, As on Mg, As on Sn, Mg on P, Mg on As, Sn on Mg, Mg on Sn, Sn on P and Sn on As. Net charges are in brackets, with any spin. With its electrons paired, each is taken at its usual charges, or, if it has none, at growing charges of both signs, up to one that is too great for it, and beyond 4 only as far as its ions' full charges lead. Unpaired electrons are tried where one of those states has a level for them. A listed state needn't be the defect's stable one anywhere in the gap, and at a high charge may include carriers that the host traps beside it. The supercell has 48 atoms, and its images lie 11.2 Å apart. There, at one mean-value k-point, away from Γ, VASP relaxed 133 defect structures with PBEsol, and then, with r²SCAN+rVV10, each defect's best at each charge that it held. A relaxation stops, often at its first step in the second functional, once it is predicted to gain under 4 meV more in the first or 8 meV in the second, and that gain is counted. One that runs out of steps may have up to 50 meV left. The size correction (after Kumagai and Oba) uses a static permittivity of 11.3 to 12.2 by axis.", "A limit is the Fermi level at which the first of these native defects costs nothing, and says nothing of whether a dopant dissolves or is shallow.", "The remaining notes are on the crystal's structure and ground state.", "The gap in r²SCAN+rVV10 is typically 20 to 30% too narrow, by our tests."], "caution": "Some of these results are doubtful; see the notes after them.", "structure": {"cell": {"a": 13.186, "b": 6.044, "c": 6.004, "beta": 116.86}, "sites": [["Mg", "4c", 0.121, 0, 0.8629], ["Sn", "4c", 0.1242, 0.5105, 0.3777], ["As", "2a", 0, 0.2578, 0], ["As", "4c", 0.2502, 0.2579, 0.7533], ["P", "2b", 0, 0.7493, 0.5]], "relaxed_in": "r²SCAN+rVV10", "starting_structure": "a calculated one from the Open Quantum Materials Database"}, "values": {"host_band_gap_eV": 1.49, "p_type_limit_above_valence_band_eV": 0.48, "n_type_limit_below_conduction_band_eV": -0.08, "growth_for_these_limits": "the only one that competing phases leave"}, "ground_state": {"method": "r²SCAN+rVV10", "program": "our DFT code", "energy_above_hull_meV_per_atom": 2, "magnetic_order": "none"}, "notes_on_the_results": {"notes": ["Aligned by the mean electrostatic potential, HSE06's valence-band top lies 0.20 eV below r²SCAN+rVV10's, and its conduction-band bottom 0.11 eV above r²SCAN+rVV10's, whose gap is 1.17 eV with the supercell's settings. These values leave out spin–orbit coupling, which narrows the ground state's gap by 0.05 eV. The chemical potentials are bounded by the crystal's competing phases, calculated in our DFT code with r²SCAN+rVV10 at 0 K. Any lower form of its own formula is ignored. These energies put the crystal 2 meV per atom above its competing phases of other formulas, which is within the functional's error, so it is taken as level with them, which narrows the chemical potentials' range or fixes them.", "p-type limit: 0.48 eV, counted from the valence-band top into the gap. With the Fermi level there, Sn on Mg (2+) costs nothing. This is with chemical potentials, counted from the elements at 0 K, of −1.23 eV for Mg, −0.02 eV for Sn, −0.18 eV for As and −0.19 eV for P, in equilibrium with solid Sn₄As₃ from the Materials Project, solid Mg₃P₂ from the Materials Project, solid MgP₄ from the Materials Project and solid MgSnAs₂ from the Materials Project.", "In that growth, with the Fermi level at the valence-band top, the formation energies, in the order in which the donors would pin it, are −0.96 eV for Sn on Mg (2+), −0.09 eV for interstitial Mg (2+), 0.19 eV for Sn on Mg (+, spin 1/2), 0.82 eV for As on Mg (3+), 0.89 eV for P on Mg (3+), 0.77 eV for As on Mg (2+, spin 1/2), 1.10 eV for P on Mg (2+, spin 1/2), 1.75 eV for the P vacancy (3+), 1.76 eV for interstitial As (3+), 1.78 eV for Mg on As (3+), 1.78 eV for Mg on P (3+), 1.20 eV for interstitial Sn (2+), 0.62 eV for P on Sn (+), 2.49 eV for interstitial Sn (4+), 2.00 eV for interstitial P (3+), 0.70 eV for As on Sn (+), 1.55 eV for the P vacancy (2+, spin 1/2), 4.07 eV for Mg on P (5+), 1.79 eV for interstitial P (2+, spin 1/2), 1.80 eV for Mg on As (2+, spin 1/2), 1.84 eV for Mg on P (2+, spin 1/2), 1.87 eV for interstitial As (2+, spin 1/2), 1.09 eV for As on Mg (+), 1.24 eV for the P vacancy (+), 1.36 eV for the As vacancy (+), 1.52 eV for P on Mg (+), 1.75 eV for interstitial P (+), 1.85 eV for interstitial As (+), 2.00 eV for Mg on P (+), 2.05 eV for Mg on As (+) and 2.11 eV for interstitial Sn (+, spin 1/2). Where a defect costs more at a greater charge, by these energies it never takes that charge with the Fermi level in the gap. Sn on Mg (2+) has 1 P at 2.57 Å and 3 As at 2.64 Å, where Mg had 1 P at 2.54 Å and 3 As at 2.61 Å.", "n-type limit: −0.08 eV, counted from the conduction-band bottom into the gap, and so inside the band. Only with the Fermi level there would Mg on Sn (2−) cost nothing. By HSE06's edges that is too near the edge to tell whether n-type doping is hindered. This is in the same growth.", "In that growth, with the Fermi level at the conduction-band bottom, the formation energies, in the order in which the acceptors would pin it, are 0.15 eV for Mg on Sn (2−), 0.80 eV for the Mg vacancy (2−), 3.14 eV for the Sn vacancy (4−), 2.53 eV for the As vacancy (3−), 2.65 eV for the P vacancy (3−), 2.85 eV for the Sn vacancy (3−, spin 1/2), 0.98 eV for Sn on As (−), 1.06 eV for Sn on P (−), 1.20 eV for the As vacancy (−), 1.22 eV for the P vacancy (−), 3.77 eV for Mg on As (3−), 4.34 eV for interstitial P (3−), 4.62 eV for interstitial As (3−), 1.70 eV for the Mg vacancy (−, spin 1/2), 1.84 eV for interstitial P (−), 3.70 eV for interstitial P (2−, spin 1/2), 4.05 eV for interstitial As (2−, spin 1/2), 2.04 eV for interstitial As (−), 3.13 eV for Mg on As (−) and 3.14 eV for Mg on P (−). Where a defect costs more at a greater charge, by these energies it never takes that charge with the Fermi level in the gap. Mg on Sn (2−) has 1 P at 2.50 Å and 3 As at 2.58 Å, where Sn had 1 P at 2.53 Å and 3 As at 2.61 Å.", "The As vacancy (3+), the As vacancy (2+), interstitial Sn (3+), Mg on P (4+), Mg on As (5+) and Mg on As (4+) are left out, since each doesn't hold that charge here, and takes electrons from the valence band or from distant atoms. The P vacancy (2−), the P vacancy (4−), the As vacancy (2−), the As vacancy (4−), Mg on P (3−), Mg on P (2−) and Mg on As (2−) are left out, since each doesn't hold that charge here, and gives electrons to the conduction band or to distant atoms. Whether a defect holds a charge was tested only in PBEsol or r²SCAN, so a state that is left out might be held with the Fermi level between r²SCAN's band edge and HSE06's. The n-type limit lies beyond r²SCAN's own band edge, so such a state could pin the Fermi level sooner. A hole or an electron in a wide orbital that is made of a band's own states is taken to move with that band's edge from r²SCAN to HSE06. The formation energies above include that change, which is 0.40 eV for interstitial Sn (4+), 0.40 eV for Mg on P (5+), 0.23 eV for the P vacancy (3−), 0.23 eV for the As vacancy (3−), 0.20 eV for the Mg vacancy (−, spin 1/2) and 0.11 eV for interstitial As (2−, spin 1/2)."]}, "run_times": {"this_property": ["Our DFT code, r²SCAN single point, 2 runs (8 atoms): 10 s (50 k-points) and 17 s (200 k-points) on 4 vCPUs (AMD EPYC).", "Our DFT code, r²SCAN single point with band energies, 3 runs (8 atoms): from 8 s (50 k-points, bands at 5 k-points) to 20 s (50 k-points, bands at 106 k-points) on 4 vCPUs (AMD EPYC), summing to 47 s.", "Our DFT code, HSE06 single point with band energies (8 atoms, 75 k-points, bands at 3 k-points): 2.0 min on 16 vCPUs (AMD EPYC).", "Our DFT code, r²SCAN DFPT Γ-point phonons, permittivity and Born charges with their ground state (8 atoms, 120 k-points, 8×8×8 k-mesh for the density and further k-points of its own for the field's response): 2.8 min on 16 vCPUs (AMD EPYC).", "pydefect, finite-size charge corrections, 184 runs: 2 to 4 s each on 4 vCPUs (AMD EPYC), summing to 8.6 min.", "Its runs, timed or not, include those on the perfect crystal, and any on an element, but not those behind its hull of competing phases."]}}